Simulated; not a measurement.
{"material": "amorphous SiO₂/largely crystalline HfO₂ with an oxide layer of 50% Al and 50% Tc", "family": "dipole layers between amorphous silica and largely crystalline hafnia", "design": {"dopant": "Tc", "codopant": "Al", "share": 50}, "added_cations_1e14_per_cm2": {"Al": 3.63, "Tc": 3.63}, "method": "Learned potentials made this structure. NEP89 quenched the two films, and PET-MAD relaxed them, and then, with every mass set to 25 u, melted the middle of the stack at 5000 K, held it at 3200 K for 4.5 ps, cooled it to 1400 K in 9 ps and then to 100 K, and relaxed it. r²SCAN at 500 eV (PAW, Γ point, dipole correction) then relaxed it for up to 12 steps, towards 0.12 eV/Å. Atoms tagged 0 stayed where the potentials put them, and those tagged 2 moved as one body. The undoped stacks' and crystalline oxides' values were calculated beforehand in the DFT code, with the same PAW files. A threshold shift is the vacuum step of a blank, which is the same stack with a layer of HfO₂, less this stack's. In trials with Tc alone, no chain of bonds joined the silica to the hafnia in 8 of 11 cells. The shift of such a cell is that of two separate faces with the oxide between them, and not of a bonded gate stack.", "check_against_measurements": "This method missed its check: for six elements, differences between mean shifts were 0.32 V off, where 0.25 was allowed and predicting no change gives 0.44. That supports a large change's direction, and not its size. The other quantities are unchecked. Measured with Al alone, in other stacks: +40 mV for each 10¹⁴/cm² (Suarez-Segovia et al., IEEE Electron Device Letters), and +0.12 V for 0.56 nm of its oxide (Zheng et al., IEEE Transactions on Electron Devices, 2022). No measured shift was compared for Tc.", "limits": "There is no silicon channel, gate metal or fixed charge, and the layer was put at the interface by hand. The potentials have no explicit long-range electrostatics. PET-MAD's energies favour large dipoles more than r²SCAN's do, so it probably exaggerates differences between layers. The slab's free faces can set its gap. The melt's height is fixed by an assumed volume for each oxide, which the added thickness mostly repeats.", "note": "This is one small glass. Its step scatters from glass to glass by 0.6 to 1.2 V, depending on the layer, so only the mean of many is a prediction. A state's shares are as the DFT code divides it among the atoms, and another division would give other shares.", "zero_of_the_shifts": "The blank only adds HfO₂ to HfO₂, which should shift nothing, yet its vacuum step lies 0.26 ± 0.05 V from that of the stack with no layer, for an unknown cause. So the zero of these shifts is unsure by about that much, and those from the blank were mostly more negative than the measured ones.", "r2SCAN": {"vacuum_step_hafnia_less_silica_eV": -0.995, "slab_gap_eV": 1.95, "highest_filled_state_shares": {"Si": 0.0, "O": 0.95, "Hf": 0.05, "Tc": 0.0, "Al": 0.0}, "lowest_empty_state_shares": {"Si": 0.0, "O": 0.47, "Hf": 0.02, "Tc": 0.51, "Al": 0.0}, "threshold_shift_V": -0.858, "largest_force_left_eV_per_angstrom": 0.452, "dopants": {"Al": {"effective_coordination_number": 4.06, "oxygen_bond_angstrom": 1.783, "share_of_its_oxygens_on_Si": 0.15, "share_of_its_oxygens_on_Hf": 0.69}, "Tc": {"effective_coordination_number": 3.9, "oxygen_bond_angstrom": 1.729, "share_of_its_oxygens_on_Si": 0.0, "share_of_its_oxygens_on_Hf": 0.47}}, "Si_O_Si_bridges": 48, "oxygens_on_one_Si": 1, "O_O_bonds": 0}, "structure_from_the_learned_potentials": {"cell_angstrom": [10.5, 10.5, 30.0], "elements": "Si Si Si O O O O O Si O O O O O O O O O Si O Si O O O Si O O O O O Si O Si O O Si Si O Si Si Si O O O Si O O O Si O O Si O Si Si O O O O O O O O Si O O O Si Si O Si Si Hf O O Hf Hf O Hf O O O O O O Hf O Hf O Hf Hf O O Hf Hf O O O O Hf O O Hf O O O O Hf Hf Hf O Hf O O O O O Hf O O O O O Hf O Hf Hf O Hf O O O Hf O Hf O O O O O Hf O O O O O Tc Tc O Al O Tc O O O O O O O O Al O O Tc Al O O O O O O Al", "tags": "1010001100100101101101001010101101011000111101100110110100011001010110001221222122211212222212121222111211211122111121211121212211112222212111211111111111111111111111111111", "positions_angstrom": [[4.962, 8.1, 11.097], [5.356, 6.507, 5.642], [5.487, 1.66, 9.0], [4.18, 5.397, 5.481], [1.628, 4.806, 5.409], [1.114, 8.47, 7.576], [4.556, 2.407, 10.119], [4.79, 3.932, 12.2], [8.049, 5.33, 5.854], [6.78, 2.412, 8.307], [0.075, 1.516, 12.267], [6.089, 2.103, 5.79], [2.906, 4.525, 7.705], [2.875, 2.039, 12.357], [0.042, 10.028, 5.777], [8.721, 3.118, 11.319], [4.998, 6.67, 11.898], [6.75, 5.894, 5.049], [2.946, 5.592, 8.915], [5.921, 9.205, 11.816], [1.043, 8.726, 5.984], [5.499, 7.947, 9.574], [2.514, 9.02, 5.425], [9.442, 9.755, 8.11], [0.389, 1.787, 9.261], [4.476, 9.098, 7.328], [3.402, 8.549, 10.961], [7.927, 3.803, 6.362], [1.828, 10.112, 12.233], [8.487, 1.21, 6.559], [9.678, 4.168, 10.516], [1.684, 1.307, 10.137], [0.017, 8.71, 8.734], [5.013, 3.11, 17.579], [3.513, 2.834, 5.768], [1.593, 1.148, 11.762], [9.153, 1.544, 11.425], [0.571, 7.324, 5.323], [4.574, 1.642, 6.141], [4.758, 7.742, 8.162], [4.418, 2.412, 11.753], [9.568, 1.094, 9.925], [6.145, 0.425, 9.849], [5.435, 1.267, 12.266], [0.358, 5.767, 5.762], [0.262, 3.362, 9.59], [0.888, 9.187, 10.004], [5.62, 6.753, 7.225], [9.351, 6.058, 8.288], [1.607, 5.837, 9.795], [8.851, 5.029, 9.432], [4.083, 9.208, 5.747], [4.098, 5.155, 9.971], [1.32, 5.936, 11.403], [9.804, 0.37, 6.981], [9.677, 7.4, 9.116], [4.896, 7.964, 5.023], [0.142, 5.61, 7.383], [4.504, 1.344, 7.746], [7.929, 0.583, 11.893], [10.467, 5.084, 11.607], [0.369, 1.413, 7.686], [4.37, 0.25, 5.324], [4.164, 5.298, 11.589], [9.456, 5.36, 5.027], [1.166, 7.472, 11.899], [3.315, 7.041, 8.328], [1.828, 8.808, 11.269], [6.387, 0.226, 11.453], [8.207, 6.273, 7.174], [3.06, 4.377, 6.082], [7.349, 2.369, 6.771], [4.585, 5.113, 20.68], [9.794, 5.232, 24.921], [6.297, 8.039, 24.976], [6.515, 7.83, 19.588], [1.048, 9.19, 24.545], [9.796, 10.482, 24.922], [8.045, 3.939, 24.55], [3.889, 0.795, 18.638], [1.046, 7.72, 23.155], [1.044, 5.195, 22.963], [2.795, 5.232, 24.917], [2.747, 0.892, 21.319], [6.385, 1.228, 21.421], [2.796, 1.356, 23.447], [0.325, 5.974, 19.083], [8.048, 9.189, 24.55], [6.293, 2.789, 24.977], [6.295, 1.353, 23.452], [1.045, 3.94, 24.545], [8.043, 2.468, 23.163], [4.458, 2.838, 20.08], [2.797, 6.606, 23.447], [8.036, 5.165, 20.891], [4.554, 10.445, 22.964], [2.804, 6.048, 21.273], [2.797, 8.042, 24.972], [4.551, 5.196, 22.965], [4.546, 3.94, 24.547], [1.798, 3.364, 20.287], [8.128, 8.797, 20.479], [8.028, 0.287, 20.631], [8.046, 7.719, 23.161], [6.957, 8.89, 17.959], [0.466, 9.09, 20.375], [8.045, 5.192, 22.966], [5.376, 10.051, 17.749], [8.192, 1.313, 17.466], [9.808, 7.67, 19.631], [4.548, 7.72, 23.158], [9.794, 1.354, 23.449], [0.92, 10.345, 16.405], [9.709, 1.207, 21.35], [6.288, 0.871, 16.487], [8.083, 6.404, 19.283], [8.045, 10.443, 22.967], [2.916, 2.919, 18.608], [6.295, 5.23, 24.924], [2.23, 9.142, 18.452], [7.788, 3.196, 18.226], [1.271, 3.061, 14.638], [1.044, 10.445, 22.963], [4.607, 0.733, 20.633], [9.799, 8.041, 24.973], [0.895, 0.441, 20.634], [4.55, 9.19, 24.547], [1.044, 2.469, 23.156], [9.681, 4.257, 18.187], [8.879, 5.278, 16.559], [5.238, 9.423, 19.914], [7.898, 7.847, 15.485], [6.297, 6.603, 23.451], [4.546, 2.47, 23.157], [9.795, 6.604, 23.448], [6.296, 10.48, 24.926], [2.797, 10.482, 24.915], [10.412, 8.383, 14.865], [2.794, 2.792, 24.971], [8.798, 10.416, 15.964], [1.063, 5.084, 20.78], [9.548, 4.023, 20.209], [9.796, 2.791, 24.974], [9.804, 6.44, 21.356], [1.467, 1.174, 18.763], [6.57, 1.08, 19.02], [3.722, 6.434, 17.638], [7.726, 4.844, 15.267], [4.52, 8.007, 17.378], [2.852, 2.46, 14.798], [6.371, 5.81, 15.284], [2.249, 10.482, 17.44], [9.773, 8.193, 17.608], [3.647, 10.156, 16.411], [5.021, 6.477, 19.205], [6.27, 6.451, 21.331], [2.113, 6.842, 17.436], [3.358, 4.936, 18.882], [4.101, 5.487, 16.309], [9.136, 0.478, 18.954], [5.554, 2.436, 16.035], [9.71, 2.506, 16.812], [2.638, 5.361, 12.161], [9.232, 8.717, 16.003], [6.123, 2.916, 18.995], [8.462, 4.989, 13.773], [6.458, 4.112, 20.305], [2.49, 2.006, 16.575], [7.129, 3.186, 15.481], [4.51, 2.513, 14.685], [1.106, 3.868, 17.66], [0.842, 2.782, 16.292]]}, "structure_after_r2SCAN": {"cell_angstrom": [10.5, 10.5, 30.0], "elements": "Si Si Si O O O O O Si O O O O O O O O O Si O Si O O O Si O O O O O Si O Si O O Si Si O Si Si Si O O O Si O O O Si O O Si O Si Si O O O O O O O O Si O O O Si Si O Si Si Hf O O Hf Hf O Hf O O O O O O Hf O Hf O Hf Hf O O Hf Hf O O O O Hf O O Hf O O O O Hf Hf Hf O Hf O O O O O Hf O O O O O Hf O Hf Hf O Hf O O O Hf O Hf O O O O O Hf O O O O O Tc Tc O Al O Tc O O O O O O O O Al O O Tc Al O O O O O O Al", "tags": "1010001100100101101101001010101101011000111101100110110100011001010110001221222122211212222212121222111211211122111121211121212211112222212111211111111111111111111111111111", "positions_angstrom": [[5.02, 8.116, 11.045], [5.356, 6.507, 5.642], [5.481, 1.661, 9.027], [4.18, 5.397, 5.481], [1.628, 4.806, 5.409], [1.114, 8.47, 7.576], [4.579, 2.321, 10.225], [5.09, 4.015, 11.994], [8.049, 5.33, 5.854], [6.78, 2.412, 8.307], [0.115, 1.406, 12.204], [6.089, 2.103, 5.79], [2.906, 4.525, 7.705], [2.828, 2.08, 12.248], [0.042, 10.028, 5.777], [8.787, 3.109, 11.356], [5.048, 6.701, 11.847], [6.75, 5.894, 5.049], [2.973, 5.589, 8.898], [5.974, 9.191, 11.795], [1.043, 8.726, 5.984], [5.567, 7.954, 9.531], [2.514, 9.02, 5.425], [9.442, 9.755, 8.11], [0.394, 1.804, 9.238], [4.476, 9.098, 7.328], [3.463, 8.551, 10.854], [7.927, 3.803, 6.362], [1.95, 10.092, 12.162], [8.487, 1.21, 6.559], [9.723, 4.176, 10.541], [1.699, 1.255, 10.043], [0.017, 8.71, 8.734], [4.795, 3.37, 16.752], [3.513, 2.834, 5.768], [1.617, 1.082, 11.65], [9.182, 1.524, 11.402], [0.571, 7.324, 5.323], [4.574, 1.642, 6.141], [4.758, 7.742, 8.162], [4.557, 2.446, 11.916], [9.564, 1.124, 9.883], [6.191, 0.414, 9.83], [5.539, 1.222, 12.304], [0.358, 5.767, 5.762], [0.303, 3.366, 9.611], [0.881, 9.13, 10.032], [5.62, 6.753, 7.225], [9.351, 6.058, 8.288], [1.655, 5.8, 9.805], [8.888, 5.022, 9.447], [4.083, 9.208, 5.747], [4.197, 5.18, 9.869], [1.426, 5.865, 11.419], [9.804, 0.37, 6.981], [9.67, 7.403, 9.106], [4.896, 7.964, 5.023], [0.142, 5.61, 7.383], [4.504, 1.344, 7.746], [7.988, 0.539, 11.866], [10.538, 5.074, 11.624], [0.369, 1.413, 7.686], [4.37, 0.25, 5.324], [4.299, 5.308, 11.476], [9.456, 5.36, 5.027], [1.34, 7.404, 11.922], [3.315, 7.041, 8.328], [1.9, 8.759, 11.239], [6.445, 0.202, 11.425], [8.207, 6.273, 7.174], [3.06, 4.377, 6.082], [7.349, 2.369, 6.771], [4.307, 5.424, 19.81], [9.484, 5.503, 24.047], [5.987, 8.31, 24.103], [6.267, 8.094, 18.635], [0.737, 9.461, 23.672], [9.486, 10.753, 24.048], [7.734, 4.211, 23.676], [3.639, 1.027, 17.778], [0.736, 7.991, 22.281], [0.734, 5.467, 22.089], [2.484, 5.504, 24.043], [2.447, 1.143, 20.44], [6.094, 1.478, 20.545], [2.486, 1.628, 22.573], [0.061, 6.256, 18.234], [7.738, 9.46, 23.676], [5.982, 3.061, 24.104], [5.985, 1.624, 22.578], [0.735, 4.211, 23.671], [7.733, 2.74, 22.29], [4.221, 3.038, 19.237], [2.486, 6.877, 22.573], [7.746, 5.457, 20.025], [4.244, 10.717, 22.09], [2.514, 6.354, 20.396], [2.486, 8.314, 24.098], [4.241, 5.468, 22.091], [4.236, 4.211, 23.673], [1.599, 3.666, 19.494], [7.867, 9.046, 19.56], [7.733, 0.528, 19.78], [7.736, 7.99, 22.287], [6.673, 9.114, 16.984], [0.251, 9.335, 19.485], [7.735, 5.464, 22.093], [5.163, 10.375, 16.831], [8.018, 1.586, 16.631], [9.564, 7.946, 18.761], [4.238, 7.992, 22.285], [9.483, 1.625, 22.576], [0.745, 10.832, 15.437], [9.408, 1.453, 20.484], [6.143, 1.219, 15.613], [7.827, 6.65, 18.368], [7.735, 10.715, 22.093], [2.68, 3.174, 17.796], [5.985, 5.501, 24.05], [1.918, 9.41, 17.44], [7.548, 3.472, 17.38], [1.09, 3.565, 13.931], [0.734, 10.716, 22.089], [4.312, 0.962, 19.784], [9.489, 8.313, 24.099], [0.603, 0.698, 19.757], [4.239, 9.461, 23.674], [0.733, 2.74, 22.282], [9.408, 4.566, 17.356], [8.712, 5.596, 15.649], [5.043, 9.705, 18.993], [7.929, 8.102, 14.442], [5.987, 6.875, 22.577], [4.236, 2.742, 22.284], [9.485, 6.876, 22.575], [5.986, 10.751, 24.052], [2.487, 10.754, 24.042], [10.451, 8.793, 14.051], [2.484, 3.063, 24.097], [8.641, 10.701, 15.1], [0.785, 5.346, 19.94], [9.271, 4.307, 19.371], [9.486, 3.063, 24.1], [9.488, 6.743, 20.484], [1.226, 1.431, 17.904], [6.372, 1.338, 18.13], [3.471, 6.672, 16.728], [7.416, 5.38, 14.451], [4.228, 8.234, 16.402], [2.618, 2.82, 13.991], [6.109, 6.37, 14.776], [2.038, 10.81, 16.531], [9.574, 8.486, 16.713], [3.473, 10.503, 15.517], [4.717, 6.806, 18.322], [5.984, 6.736, 20.44], [1.85, 7.039, 16.569], [3.16, 5.176, 18.011], [3.821, 5.664, 15.425], [8.921, 0.714, 18.114], [5.408, 2.792, 15.223], [9.479, 2.818, 15.976], [2.776, 5.231, 12.088], [9.165, 9.03, 15.088], [5.886, 3.164, 18.166], [7.954, 5.636, 12.886], [6.167, 4.418, 19.416], [2.303, 2.357, 15.77], [6.843, 3.708, 14.58], [4.319, 2.758, 13.891], [0.844, 4.121, 16.942], [0.626, 3.117, 15.518]]}, "run_times": ["melt and quench of 2 cells with the learned potential PET-MAD, 64 runs (172 atoms): 3,551 to 6,414 s each on 4 vCPUs (AMD EPYC, Intel Xeon).", "r²SCAN relaxation, 128 runs (172 atoms): 168 to 1,793 s each on 16 vCPUs (AMD EPYC, Intel Xeon).", "HSE06 single point, 2 runs (172 atoms): 1,101 to 1,253 s each on 16 vCPUs (AMD EPYC, Intel Xeon)."]}